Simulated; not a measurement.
{"formula": "LiHfPdIn", "space_group": "F-43m", "property": "relaxed structure and formation energy", "method": {"name": "r²SCAN", "program": "dft", "known_error": "On alloys and other crystals with few anions or none in our tests, it missed measured formation enthalpies by 0.05 eV per atom and volumes by 1.5% on average. Its competing phases and elements may have used any of our builds. Put on one zero, their energies agreed within 0.13 meV per atom in nine of ten, but about one magnetic run in fifty ended in another state."}, "notes": ["A learned potential took the relaxation's first steps, and DFT finished it. No distortion of lower symmetry was looked for, except any that an order of spins or orbitals brings, so the crystal may be unstable against one.", "The values with spin–orbit coupling rest on a further run, with no atom moved. All the others leave it out.", "The hull is built from a list of measured and predicted phases of these elements, in the same method. Most of those were relaxed by a learned potential and then loosely by DFT, which in a few left the potential's cell as it was.", "In our tests the cohesive energies of 22 transition metals missed by 0.4 eV per atom on average, and a compound carries its elements' errors in proportion.", "Our list of phases has no other structure of this formula, so none was compared.", "In an intermetallic compound, boride, carbide or silicide of a transition metal, the gap in r²SCAN can be too wide as well as too narrow."], "caution": "Some of these results are doubtful; see the notes after them.", "structure": {"cell": {"a": 6.471}, "sites": [["Li", "4a", 0, 0, 0], ["Hf", "4c", 0.25, 0.25, 0.25], ["Pd", "4b", 0.5, 0.5, 0.5], ["In", "4d", 0.75, 0.75, 0.75]], "relaxed_in": "r²SCAN", "before_relaxation": {"source": "a calculated one from the Open Quantum Materials Database", "space_group": "F-43m", "cell": {"a": 6.501}, "sites": [["Li", "4a", 0, 0, 0], ["Hf", "4c", 0.25, 0.25, 0.25], ["Pd", "4b", 0.5, 0.5, 0.5], ["In", "4d", 0.75, 0.75, 0.75]]}}, "values": {"formation_energy_eV_per_atom": -0.576, "energy_above_hull_meV_per_atom": 0, "cohesive_energy_eV_per_atom": 4.19, "band_gap_eV": 0.65, "gap_is_direct": false, "least_direct_gap_eV": 1.4, "density_g_per_cm3": 9.97, "volume_Å3_per_atom": 16.93, "magnetic_order": "none", "formation_energy_with_spin_orbit_eV_per_atom": -0.578, "band_gap_with_spin_orbit_eV": 0.6, "least_direct_gap_with_spin_orbit_eV": 1.35, "dimensions_of_bonding": 3, "is_polar": false, "nearest_neighbours_Å": {"Hf–Pd": 2.8, "Li–Hf": 2.8, "Li–In": 2.8}, "neighbours": {"Li": "4 Hf at 2.80 Å, 4 In at 2.80 Å and 6 Pd at 3.24 Å", "Hf": "4 Pd at 2.80 Å, 4 Li at 2.80 Å and 6 In at 3.24 Å", "Pd": "4 Hf at 2.80 Å, 4 In at 2.80 Å and 6 Li at 3.24 Å", "In": "4 Li at 2.80 Å, 4 Pd at 2.80 Å and 6 Hf at 3.24 Å"}, "lowest_mixture_of_other_formulas": [{"formula": "Hf2Pd2In", "space_group": "P4_2/mnm", "share_of_atoms": 0.625, "formation_energy_eV_per_atom": -0.685, "structure_is_from": "the Materials Project"}, {"formula": "Li2In", "space_group": "Cmcm", "share_of_atoms": 0.375, "formation_energy_eV_per_atom": -0.356, "structure_is_from": "the Materials Project"}], "energy_above_that_mixture_meV_per_atom": -14}, "notes_on_the_results": {"notes": ["With a gap as narrow as this crystal's, r²SCAN can put the wrong valley lowest, as it does in Ge.", "The formation energy is relative to bcc Li, hcp Hf, fcc Pd (ferromagnetic in r²SCAN, unlike the real metal; the moments lower that metal by about 10 meV per Pd atom) and tetragonal In.", "No moments survive from a start with parallel spins.", "The band gap is indirect, from a point near k = (0.29, 0.29, 0) to X. The least direct gap lies at a point near k = (0.32, 0.32, 0). Here k is in the reciprocal axes of the conventional cell."]}, "run_times": {"relaxation_and_ground_state": ["The learned potential PET-MAD, first guess at the structure, which DFT may not use (4 atoms): 14 s on 4 vCPUs (AMD EPYC).", "r²SCAN single point, 3 runs (4 atoms): from 4 s (8×8×8 k-mesh) to 6 s (5×5×5 k-mesh, spin-polarised) on 4 vCPUs (Intel Xeon), summing to 14 s.", "r²SCAN relaxation (4 atoms, 7×7×7 k-mesh, 4 steps): 7 s on 4 vCPUs (Intel Xeon).", "r²SCAN single point with band energies, 3 runs (4 atoms, 7×7×7 k-mesh): from 4 s (bands at 11 k-points) to 8 s (bands at 73 k-points) on 4 vCPUs, summing to 17 s.", "r²SCAN+SOC single point with band energies (4 atoms, 6×6×6 k-mesh, bands at 11 k-points): 7 s on 4 vCPUs (Intel Xeon).", "Together these used 3.9 vCPU-minutes."]}}